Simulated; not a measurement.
{"formula": "Ti3O3N2", "space_group": "Cmcm", "property": "point defect", "of": {"defect": "Al on Ti's site", "site": ["Ti", "4c", 0, 0.1992, 0.25]}, "method": {"name": "r²SCAN supercell at one k-point, searched from several starting structures in PBEsol, relaxed in VASP, given its energies by single points in our DFT code, corrected for its size, and set against HSE06's band edges", "program": "VASP 6.6.1 for the supercells' structures, with our DFT code for their energies, our DFT code for the band edges and the permittivity, and pydefect 0.10.1 for the correction", "known_error": "Twenty-four acceptors' levels were 0.26 eV from measured ones on average, and mostly too deep, and localised holes were up to 0.8 eV too deep; formation energies were 0.5 eV off for Schottky and Frenkel pairs, nearly all in halides, and a like calculation of neutral oxygen vacancies was 0.8 eV off. All those tests but the oxygen vacancies' had VASP's energies for the supercells, and not our DFT code's. The cells weren't relaxed again in our DFT code, which would usually change the energies only slightly."}, "notes": ["Charges from +1 to −1 were calculated, in a supercell of 80 atoms whose images lie 9.7 Å apart. There, at one mean-value k-point, away from Γ, VASP relaxed nine defect structures with PBEsol, and then, with r²SCAN, the best at each charge that the defect held. A relaxation stops, often at its first step in the second functional, once it is predicted to gain under 4 meV more in the first or 8 meV in the second, and that gain is counted. One that runs out of steps may have up to 50 meV left. The size correction (after Kumagai and Oba) uses a static permittivity of 22 to 58 by axis. Of two sites it is on the one that is lowest at a charge of −1, by 0.31 eV in PBEsol. Its other charges were started only there, and on another site its levels may differ.", "Only the nearest neighbours are listed, so longer bonds may be left out. In such a compound of Ti, HSE06's gap may be too wide as well as too narrow, and the levels' depths err with it. The edges' error also passes into the formation energies of charged states, and of those with a shallow or localised carrier.", "The remaining notes are on the crystal's structure and ground state.", "The gap in r²SCAN is typically 20 to 30% too narrow, by our tests."], "caution": "Some of these results are doubtful; see the notes after them.", "structure": {"cell": {"a": 3.814, "b": 9.749, "c": 9.833}, "sites": [["Ti", "4c", 0, 0.1992, 0.25], ["Ti", "8f", 0, 0.1433, 0.5528], ["O", "4c", 0, 0.7511, 0.25], ["O", "8f", 0, 0.0449, 0.118], ["N", "8f", 0, 0.3071, 0.0772]], "relaxed_in": "r²SCAN", "starting_structure": "a calculated one from the Materials Project"}, "values": {"host_band_gap_eV": 2.73, "stable_charges": [0, -1], "further_charges_may_be_stable": true, "transition_levels": [{"charges": "0/-1", "above_valence_band_eV": 0.09, "below_conduction_band_eV": 2.65}], "formation_energy_with_fermi_level_at_valence_band_top_eV": {"0": 2.75, "-1": 2.84}, "formation_energy_with_fermi_level_in_mid_gap_eV": 1.47, "growth_for_these_energies": {"chemical_potentials_from_elements_at_0_K_eV": {"Al": -3.77, "Ti": -3.98}, "in_equilibrium_with": ["the phases into which the crystal would decompose, in its place", "solid Ti₈N₉ from our own calculations", "solid TiO₂ from the Materials Project", "solid Al₂O₃ from the Materials Project"]}, "unpaired_electrons": {"0": 1, "-1": 0}}, "ground_state": {"method": "r²SCAN", "program": "our DFT code", "energy_above_hull_meV_per_atom": 14, "magnetic_order": "none"}, "notes_on_the_results": {"notes": ["Aligned by the mean electrostatic potential, HSE06's valence-band top lies 0.39 eV below r²SCAN's, and its conduction-band bottom 0.50 eV above r²SCAN's, whose gap is 1.85 eV with the supercell's settings. Unless it is said below, a deep level stays put while those edges move, so its depth changes by that edge's shift.", "The formation energies and levels are from single points in our DFT code with r²SCAN, at the same k-point, on the structures that VASP relaxed: the perfect cell's and the defect's at charges of +1 and −1, and also as the trapped hole distorts it. The elements' energies are our DFT code's too, as the chemical potentials are. The structures, the spins and the orbitals that decide which states count are VASP's. So are r²SCAN's own gap and band edges above.", "At the level (0/−1) the hole is localised on a single N (one with 1 Al and 3 Ti neighbours). Its energy is taken from the orbital that it empties, in the distorted cell with that orbital filled, since r²SCAN would spread it out, and moves with the valence-band top from r²SCAN to HSE06. In our tests holes that spread this far over their neighbours came out 0.2 to 0.3 eV too deep in a cell of the usual size. So this acceptor may really be shallow. It isn't known whether the defect can turn positive, since no starting structure put a second hole into the first one's distortion.", "At a charge of −1, it has 4 O at 1.88 to 1.97 Å and 2 N at 2.04 Å, where Ti had 4 O at 1.98 Å and 2 N at 2.00 Å. At a charge of 0 the defect has the localised hole. 37% of its orbital is on one N, with 10% on one O and 6% on one Ti nearby. The N's 3 bonds to Ti, of 1.94 to 2.04 Å, lengthen by between 0.05 and 0.11 Å, and its bond to Al, of 2.04 Å, shortens by 0.01 Å.", "By these energies the crystal can't form from N₂ and O₂ at 1000 K and 1 bar (−1.03 eV for N and −1.10 eV for O), so, of the growths that its competing phases allow, the one that needs the least of those gases is taken, whether or not it is the best. These energies put the crystal 13 meV per atom above its competing phases of other formulas, which is within the functional's error, so it is taken as level with them, which narrows the chemical potentials' range or fixes them.", "These further numbers aren't settled. The distortion that traps the hole costs 0.57 eV, so that its light would peak at 2.08 eV.", "With the Fermi level at the valence-band top, the formation energy is 4.70 eV at a charge of +1. By these runs that charge is never stable, and in a larger cell the defect may not keep it.", "Another form of this crystal is 4 meV per atom lower, so this one may be unstable to a distortion that this supercell can't hold."]}, "run_times": {"this_property": ["Our DFT code, r²SCAN single point, 5 runs: from 15 s (16 atoms, 48 k-points) to 73 s (80 atoms, 1 k-point, charged cell) on 4 vCPUs (Intel Xeon), summing to 4.0 min.", "Our DFT code, HSE06 single point with band energies (16 atoms, 81 k-points, bands at 3 k-points): 98 s on 16 vCPUs (AMD EPYC).", "Our DFT code, r²SCAN single point with band energies, 2 runs (16 atoms, 108 k-points): 11 s (bands at 4 k-points) and 36 s (bands at 15 k-points) on 4 vCPUs.", "Our DFT code, r²SCAN DFPT Γ-point phonons, permittivity and Born charges with their ground state (16 atoms, 80 k-points, further k-points of its own for the field's response): 36 s on 16 vCPUs (AMD EPYC).", "pydefect, finite-size charge corrections, 14 runs: 2 to 4 s each on 4 vCPUs, summing to 43 s.", "Its runs, timed or not, include those on the perfect crystal, and any on an element, but not those behind its hull of competing phases."]}}